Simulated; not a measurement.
{"material": "amorphous SiO₂/largely crystalline HfO₂ with an oxide layer of 75% Ho and 25% Ce", "family": "dipole layers between amorphous silica and largely crystalline hafnia", "design": {"dopant": "Ho", "codopant": "Ce", "share": 25}, "added_cations_1e14_per_cm2": {"Ce": 1.81, "Ho": 5.44}, "method": "Learned potentials made this structure. NEP89 quenched the two films, and PET-MAD relaxed them, and then, with every mass set to 25 u, melted the middle of the stack at 5000 K, held it at 3200 K for 4.5 ps, cooled it to 1400 K in 9 ps and then to 100 K, and relaxed it. r²SCAN in our DFT code at 500 eV (PAW, Γ point, dipole correction) then relaxed it for up to 12 steps, towards 0.12 eV/Å. Atoms tagged 0 stayed where the potentials put them, and those tagged 2 moved as one body. The undoped stacks' and crystalline oxides' values were calculated beforehand in our DFT code, with the same PAW files. A threshold shift is the vacuum step of a blank, which is the same stack with a layer of HfO₂, less this stack's. The learned potential is poor for open 4f shells, so it melted Y in place of Ho, and only the DFT relaxation tells the two apart. There Ho is trivalent, with its 4f electrons held in the core, so their levels are left out of the gap.", "check_against_measurements": "This method missed its check: for six elements, differences between mean shifts were 0.32 V off, where 0.25 was allowed and predicting no change gives 0.44. That supports a large change's direction, and not its size. The other quantities are unchecked. No measured shift was compared for Ce. No measured shift was compared for Ho.", "limits": "There is no silicon channel, gate metal or fixed charge, and the layer was put at the interface by hand. The potentials have no explicit long-range electrostatics. PET-MAD's energies favour large dipoles more than r²SCAN's do, so it probably exaggerates differences between layers. The slab's free faces can set its gap. The melt's height is fixed by an assumed volume for each oxide, which the added thickness mostly repeats.", "note": "This is one small glass. Its step scatters from glass to glass by 0.6 to 1.2 V, depending on the layer, so only the mean of many is a prediction. A state's shares are as our DFT code divides it among the atoms, and another division would give other shares.", "caution": "Some of these results are doubtful; see the notes after them.", "zero_of_the_shifts": "The blank only adds HfO₂ to HfO₂, which should shift nothing, yet its vacuum step lies 0.26 ± 0.05 V from that of the stack with no layer, for an unknown cause. So the zero of these shifts is unsure by about that much, and those from the blank were mostly more negative than the measured ones.", "threshold_shift_of_all_cells_V": {"mean": -0.411, "standard_error": 0.067, "cells": 126, "mean_from_the_stack_with_no_layer": -0.133}, "r2SCAN": {"vacuum_step_hafnia_less_silica_eV": -1.52, "slab_gap_eV": 1.369, "highest_filled_state_shares": {"O": 0.94, "Si": 0.02, "Hf": 0.0, "Ho": 0.0, "Ce": 0.04}, "lowest_empty_state_shares": {"O": 0.05, "Si": 0.0, "Hf": 0.0, "Ho": 0.0, "Ce": 0.95}, "threshold_shift_V": 0.493, "largest_force_left_eV_per_angstrom": 0.09, "dopants": {"Ce": {"effective_coordination_number": 4.61, "oxygen_bond_angstrom": 2.214, "share_of_its_oxygens_on_Si": 0.7, "share_of_its_oxygens_on_Hf": 0.3}, "Ho": {"effective_coordination_number": 5.53, "oxygen_bond_angstrom": 2.256, "share_of_its_oxygens_on_Si": 0.46, "share_of_its_oxygens_on_Hf": 0.64}}, "Si_O_Si_bridges": 39, "oxygens_on_one_Si": 18, "O_O_bonds": 0}, "structure_from_the_learned_potentials": {"cell_angstrom": [10.5, 10.5, 29.0], "elements": "O Si O Si O O O O O O Si O Si O O O O Si O Si O O O Si O O Si O O O O Si Si Si O O Si O Si O O O O O O O Si Si Si O Si O Si Si O Si O O O O Si O Si Si O O O O O O Si O O Hf O O O O O O O Hf O O Hf O O Hf Hf Hf Hf O O O O O Hf O O O O O Hf O Hf Hf Hf O Hf O Hf Hf O O O Hf O Hf Hf O O O O Hf O O O O O O Hf O O Hf O O Hf O O Hf Hf O O O Ho O O O O Ho O Ho O Ce Ho O Ho O O O Ho O Ce O O", "tags": "100011000101101101011011100110011111000111001110001001111000010000000100112112122211122211122211212112212121122112112112212212222112221121122211111111111111111111111", "positions_angstrom": [[1.556, 3.554, 9.888], [8.499, 0.38, 6.381], [6.005, 5.307, 7.973], [9.253, 5.872, 6.916], [3.06, 3.576, 12.048], [6.739, 4.041, 10.117], [2.183, 1.842, 8.161], [8.112, 10.235, 7.824], [0.698, 2.908, 6.241], [5.3, 3.514, 13.582], [9.8, 2.844, 7.088], [0.447, 6.959, 10.075], [1.02, 2.106, 9.286], [5.594, 0.103, 7.354], [6.073, 0.253, 18.084], [8.947, 0.476, 11.7], [1.512, 9.627, 7.83], [3.727, 3.481, 13.564], [10.091, 1.973, 8.425], [9.358, 6.948, 9.787], [4.228, 4.047, 9.589], [7.318, 10.379, 5.369], [6.781, 0.858, 9.82], [7.182, 6.878, 13.486], [6.266, 8.174, 18.179], [7.854, 5.862, 6.083], [1.434, 7.113, 6.066], [3.014, 2.277, 14.368], [2.736, 8.233, 9.813], [1.994, 0.681, 5.801], [9.397, 4.352, 7.454], [5.056, 8.726, 14.602], [10.462, 1.024, 11.954], [6.183, 0.57, 16.438], [8.62, 2.671, 14.618], [3.101, 4.885, 14.283], [5.011, 2.874, 6.166], [5.503, 6.865, 5.865], [4.252, 7.87, 5.873], [8.848, 5.545, 10.424], [3.865, 9.533, 13.92], [8.746, 8.22, 10.544], [9.069, 6.907, 8.179], [4.816, 9.271, 5.157], [6.415, 8.999, 9.4], [1.705, 7.678, 12.297], [7.595, 4.9, 11.214], [2.5, 8.381, 8.222], [2.096, 2.129, 6.557], [8.59, 2.023, 6.358], [1.866, 7.24, 10.75], [5.71, 4.23, 5.585], [5.738, 3.947, 8.849], [9.278, 3.449, 13.37], [8.105, 3.867, 12.334], [2.924, 4.177, 10.529], [6.437, 5.415, 18.42], [1.685, 7.072, 7.686], [0.053, 6.23, 5.948], [9.991, 10.393, 6.075], [1.025, 9.971, 6.3], [6.898, 6.156, 12.027], [6.66, 10.376, 8.536], [6.28, 5.552, 6.372], [3.852, 8.416, 7.34], [5.303, 1.534, 5.284], [3.381, 3.003, 6.132], [5.571, 2.79, 7.71], [1.128, 8.597, 5.472], [3.123, 0.246, 18.018], [5.718, 0.02, 5.731], [2.946, 6.941, 5.381], [1.061, 7.834, 19.561], [4.776, 4.087, 18.47], [6.403, 9.21, 22.023], [8.331, 7.824, 19.687], [1.22, 0.105, 20.089], [6.401, 3.963, 22.024], [8.162, 2.633, 20.003], [8.154, 3.637, 23.835], [8.153, 8.888, 23.836], [4.651, 5.077, 22.318], [2.559, 5.747, 10.93], [10.384, 2.555, 12.577], [8.152, 4.15, 18.532], [9.902, 9.211, 22.019], [1.16, 1.195, 23.782], [8.152, 10.326, 22.309], [4.608, 9.216, 18.583], [2.828, 6.689, 19.64], [9.969, 6.645, 19.755], [9.905, 1.236, 21.828], [4.654, 1.195, 23.782], [2.899, 3.964, 22.025], [1.214, 5.305, 20.172], [4.649, 4.615, 16.477], [4.653, 10.325, 22.31], [3.107, 7.999, 17.894], [1.15, 3.635, 23.843], [10.048, 5.385, 18.169], [1.442, 0.178, 15.933], [6.402, 6.487, 21.833], [2.902, 7.741, 23.414], [8.117, 0.113, 20.074], [2.902, 2.488, 23.41], [6.481, 6.865, 19.734], [9.902, 2.49, 23.41], [2.612, 5.442, 17.937], [2.83, 1.687, 16.236], [1.148, 8.888, 23.837], [1.152, 5.075, 22.317], [9.889, 1.419, 19.707], [9.748, 2.813, 18.09], [2.905, 1.241, 21.822], [6.486, 2.94, 18.103], [2.952, 1.453, 19.719], [4.648, 3.635, 23.838], [6.458, 1.532, 19.733], [1.116, 3.936, 18.29], [9.905, 3.96, 22.023], [8.145, 1.198, 23.78], [1.513, 6.878, 15.095], [1.158, 6.447, 23.786], [1.151, 10.327, 22.309], [0.704, 0.078, 12.997], [2.907, 6.491, 21.83], [2.901, 9.215, 22.028], [9.902, 6.487, 21.832], [8.154, 6.447, 23.788], [4.717, 2.583, 19.962], [3.272, 6.062, 16.008], [6.4, 1.237, 21.824], [4.653, 8.884, 23.836], [6.403, 7.739, 23.414], [6.207, 8.247, 13.49], [10.056, 4.791, 13.922], [9.902, 7.743, 23.412], [4.438, 5.3, 20.08], [5.118, 1.704, 16.043], [6.4, 2.49, 23.408], [8.154, 5.077, 22.315], [4.652, 6.444, 23.792], [1.166, 2.598, 19.78], [3.085, 2.832, 18.078], [9.869, 1.614, 16.165], [5.737, 9.631, 15.791], [0.825, 1.129, 10.55], [6.949, 5.868, 14.717], [9.59, 8.035, 17.019], [1.396, 5.657, 13.23], [4.574, 7.832, 20.044], [1.785, 9.173, 14.049], [4.615, 0.036, 20.188], [9.214, 6.337, 15.734], [6.456, 3.768, 15.36], [8.237, 5.348, 20.21], [8.14, 9.376, 18.095], [4.476, 7.418, 15.36], [1.215, 2.944, 16.447], [9.959, 0.228, 18.043], [1.241, 9.414, 18.002], [8.698, 7.395, 13.822], [7.386, 9.697, 11.143], [7.788, 0.682, 16.323], [8.257, 4.604, 16.524]]}, "structure_after_r2SCAN": {"cell_angstrom": [10.5, 10.5, 29.0], "elements": "O Si O Si O O O O O O Si O Si O O O O Si O Si O O O Si O O Si O O O O Si Si Si O O Si O Si O O O O O O O Si Si Si O Si O Si Si O Si O O O O Si O Si Si O O O O O O Si O O Hf O O O O O O O Hf O O Hf O O Hf Hf Hf Hf O O O O O Hf O O O O O Hf O Hf Hf Hf O Hf O Hf Hf O O O Hf O Hf Hf O O O O Hf O O O O O O Hf O O Hf O O Hf O O Hf Hf O O O Ho O O O O Ho O Ho O Ce Ho O Ho O O O Ho O Ce O O", "tags": "100011000101101101011011100110011111000111001110001001111000010000000100112112122211122211122211212112212121122112112112212212222112221121122211111111111111111111111", "positions_angstrom": [[1.489, 3.453, 9.886], [8.499, 0.38, 6.381], [6.005, 5.307, 7.973], [9.253, 5.872, 6.916], [3.059, 3.489, 11.922], [6.776, 3.931, 10.072], [2.183, 1.842, 8.161], [8.112, 10.235, 7.824], [0.698, 2.908, 6.241], [5.428, 3.357, 13.265], [9.8, 2.844, 7.088], [0.424, 6.998, 10.024], [1.01, 2.004, 9.264], [5.594, 0.103, 7.354], [6.424, -0.198, 17.694], [9.075, 0.269, 11.602], [1.512, 9.627, 7.83], [3.863, 3.204, 13.348], [10.091, 1.973, 8.425], [9.336, 6.859, 9.786], [4.226, 3.992, 9.529], [7.318, 10.379, 5.369], [6.782, 0.838, 9.828], [7.448, 6.675, 13.362], [6.635, 7.674, 17.712], [7.854, 5.862, 6.083], [1.434, 7.113, 6.066], [3.327, 1.837, 14.006], [2.753, 8.192, 9.806], [1.994, 0.681, 5.801], [9.397, 4.352, 7.454], [5.193, 8.421, 14.258], [10.599, 0.747, 11.831], [6.491, 0.102, 16.051], [8.816, 2.27, 14.389], [3.148, 4.457, 14.194], [5.011, 2.874, 6.166], [5.503, 6.865, 5.865], [4.252, 7.87, 5.873], [8.973, 5.362, 10.328], [4.085, 9.309, 13.535], [8.614, 8.009, 10.623], [9.069, 6.907, 8.179], [4.816, 9.271, 5.157], [6.404, 8.978, 9.356], [1.774, 7.407, 12.225], [7.738, 4.697, 11.131], [2.5, 8.381, 8.222], [2.096, 2.129, 6.557], [8.59, 2.023, 6.358], [1.87, 7.128, 10.649], [5.71, 4.23, 5.585], [5.738, 3.947, 8.849], [9.465, 3.134, 13.2], [8.275, 3.617, 12.207], [2.898, 4.068, 10.407], [6.753, 4.906, 18.042], [1.685, 7.072, 7.686], [0.053, 6.23, 5.948], [9.991, 10.393, 6.075], [1.025, 9.971, 6.3], [7.057, 5.926, 11.96], [6.66, 10.376, 8.536], [6.28, 5.552, 6.372], [3.852, 8.416, 7.34], [5.303, 1.534, 5.284], [3.381, 3.003, 6.132], [5.571, 2.79, 7.71], [1.128, 8.597, 5.472], [3.438, -0.297, 17.562], [5.718, 0.02, 5.731], [2.946, 6.941, 5.381], [1.457, 7.326, 19.226], [5.09, 3.588, 18.046], [6.716, 8.663, 21.56], [8.596, 7.349, 19.376], [1.522, -0.433, 19.62], [6.713, 3.416, 21.561], [8.485, 2.128, 19.593], [8.466, 3.09, 23.372], [8.465, 8.342, 23.373], [4.963, 4.53, 21.855], [2.539, 5.631, 10.736], [10.595, 2.295, 12.41], [8.468, 3.638, 18.12], [10.214, 8.664, 21.556], [1.472, 0.648, 23.32], [8.464, 9.779, 21.846], [4.942, 8.698, 18.042], [3.128, 6.145, 19.238], [10.278, 6.204, 19.244], [10.217, 0.69, 21.365], [4.966, 0.648, 23.319], [3.212, 3.417, 21.562], [1.481, 4.773, 19.728], [4.951, 4.314, 16.132], [4.966, 9.778, 21.847], [3.433, 7.417, 17.349], [1.462, 3.088, 23.38], [10.365, 4.853, 17.711], [1.697, -0.326, 15.607], [6.715, 5.94, 21.37], [3.214, 7.194, 22.951], [8.437, -0.392, 19.634], [3.214, 1.941, 22.947], [6.791, 6.381, 19.306], [10.215, 1.944, 22.948], [2.856, 4.903, 17.57], [3.114, 1.178, 15.845], [1.46, 8.341, 23.374], [1.464, 4.529, 21.854], [10.204, 0.917, 19.263], [10.02, 2.284, 17.628], [3.217, 0.694, 21.359], [6.801, 2.454, 17.686], [3.285, 0.902, 19.265], [4.96, 3.088, 23.375], [6.771, 1.052, 19.317], [1.404, 3.402, 17.853], [10.218, 3.413, 21.561], [8.457, 0.651, 23.317], [1.665, 6.521, 14.9], [1.471, 5.901, 23.323], [1.463, 9.78, 21.846], [0.818, -0.191, 12.904], [3.219, 5.944, 21.367], [3.213, 8.668, 21.565], [10.214, 5.94, 21.37], [8.466, 5.9, 23.325], [5.014, 2.054, 19.529], [3.484, 5.764, 15.769], [6.713, 0.691, 21.361], [4.966, 8.338, 23.373], [6.715, 7.192, 22.952], [6.52, 8.083, 13.316], [10.251, 4.472, 13.76], [10.215, 7.196, 22.949], [4.733, 4.756, 19.656], [5.538, 1.318, 15.605], [6.712, 1.943, 22.945], [8.466, 4.53, 21.852], [4.965, 5.897, 23.329], [1.484, 2.056, 19.319], [3.414, 2.309, 17.616], [10.16, 1.032, 15.734], [5.69, 9.199, 15.628], [0.933, 0.887, 10.418], [7.19, 5.658, 14.582], [10.065, 7.469, 17.106], [1.585, 5.334, 13.041], [4.878, 7.311, 19.517], [2.015, 8.868, 13.814], [4.916, -0.52, 19.712], [9.513, 5.92, 15.507], [6.676, 3.477, 14.99], [8.604, 4.849, 19.749], [8.464, 8.89, 17.782], [4.555, 7.033, 14.741], [1.484, 2.368, 16.03], [10.255, -0.27, 17.598], [1.5, 8.871, 17.652], [8.986, 7.12, 13.7], [7.341, 9.632, 11.136], [8.082, -0.035, 15.822], [8.513, 4.196, 16.143]]}, "notes_on_the_results": {"known_limit": "Where our DFT code holds a lanthanide's 4f shell in the core, it uses pslibrary's PAW files with an added f projector. That projector was set by agreement with VASP, so a repeat in VASP isn't wholly independent. "}, "run_times": ["melt and quench of 2 cells with the learned potential PET-MAD, 64 runs (165 atoms): 2,097 to 5,542 s each on 4 vCPUs (AMD EPYC, Intel Xeon).", "r²SCAN relaxation in our DFT code, 128 runs (165 atoms): 341 to 6,477 s each on 16 vCPUs (AMD EPYC, Intel Xeon).", "HSE06 single point in our DFT code, 4 runs (165 atoms): 601 to 777 s each on 16 vCPUs (AMD EPYC)."]}